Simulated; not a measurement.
{"material": "amorphous SiO₂/largely crystalline HfO₂ with an oxide layer of 50% Hg and 50% Mo", "family": "dipole layers between amorphous silica and largely crystalline hafnia", "design": {"dopant": "Mo", "codopant": "Hg", "share": 50}, "added_cations_1e14_per_cm2": {"Hg": 3.63, "Mo": 3.63}, "method": "Learned potentials made this structure. NEP89 quenched the two films, and PET-MAD relaxed them, and then, with every mass set to 25 u, melted the middle of the stack at 5000 K, held it at 3200 K for 4.5 ps, cooled it to 1400 K in 9 ps and then to 100 K, and relaxed it. r²SCAN at 500 eV (PAW, Γ point, dipole correction) then relaxed it for up to 12 steps, towards 0.12 eV/Å. Atoms tagged 0 stayed where the potentials put them, and those tagged 2 moved as one body. The undoped stacks' and crystalline oxides' values were calculated beforehand in the DFT code, with the same PAW files. A threshold shift is the vacuum step of a blank, which is the same stack with a layer of HfO₂, less this stack's.", "check_against_measurements": "This method missed its check: for six elements, differences between mean shifts were 0.32 V off, where 0.25 was allowed and predicting no change gives 0.44. That supports a large change's direction, and not its size. The other quantities are unchecked. No measured shift was compared for Hg. No measured shift was compared for Mo.", "limits": "There is no silicon channel, gate metal or fixed charge, and the layer was put at the interface by hand. The potentials have no explicit long-range electrostatics. PET-MAD's energies favour large dipoles more than r²SCAN's do, so it probably exaggerates differences between layers. The slab's free faces can set its gap. The melt's height is fixed by an assumed volume for each oxide, which the added thickness mostly repeats.", "note": "This is one small glass. Its step scatters from glass to glass by 0.6 to 1.2 V, depending on the layer, so only the mean of many is a prediction. A state's shares are as the DFT code divides it among the atoms, and another division would give other shares.", "zero_of_the_shifts": "The blank only adds HfO₂ to HfO₂, which should shift nothing, yet its vacuum step lies 0.26 ± 0.05 V from that of the stack with no layer, for an unknown cause. So the zero of these shifts is unsure by about that much, and those from the blank were mostly more negative than the measured ones.", "threshold_shift_of_all_cells_V": {"mean": -0.669, "standard_error": 0.073, "cells": 98, "mean_from_the_stack_with_no_layer": -0.416}, "r2SCAN": {"vacuum_step_hafnia_less_silica_eV": -0.931, "slab_gap_eV": 1.965, "highest_filled_state_shares": {"O": 0.94, "Si": 0.02, "Hf": 0.0, "Hg": 0.04, "Mo": 0.0}, "lowest_empty_state_shares": {"O": 0.39, "Si": 0.01, "Hf": 0.01, "Hg": 0.01, "Mo": 0.57}, "threshold_shift_V": -0.772, "largest_force_left_eV_per_angstrom": 0.118, "dopants": {"Hg": {"effective_coordination_number": 2.02, "oxygen_bond_angstrom": 2.123, "share_of_its_oxygens_on_Si": 0.33, "share_of_its_oxygens_on_Hf": 0.33}, "Mo": {"effective_coordination_number": 3.9, "oxygen_bond_angstrom": 1.784, "share_of_its_oxygens_on_Si": 0.24, "share_of_its_oxygens_on_Hf": 0.41}}, "Si_O_Si_bridges": 44, "oxygens_on_one_Si": 8, "O_O_bonds": 1}, "structure_from_the_learned_potentials": {"cell_angstrom": [10.5, 10.5, 30.0], "elements": "O O O O O Si Si Si Si O Si Si O O O O O O O O Si Si O O Si Si O O O O Si O O Si Si O O Si O O Si Si Si Si O Si O O O O O O Si Si O O O Si O O O O O Si O O O O O Si O O Hf O Hf Hf Hf Hf O O O O O O O O O O O Hf O O O O O O O O O O O O O O Hf Hf Hf O O O O O Hf Hf Hf O O O O O Hf Hf Hf Hf Hf Hf O Hf O Hf Hf O O O O O Hf Hf O O Hf O O O Hg O Mo O Mo O O O O Hg O O O O O O O O O O Hg Mo Mo Hg", "tags": "011010011110010011100101011000111100001111111011100001110000000000111001221111211121211221222121121212211212212121211212122122221122111121222112111111111111111111111111", "positions_angstrom": [[1.5, 6.109, 8.641], [8.797, 1.093, 12.26], [2.462, 7.83, 12.293], [9.453, 1.032, 5.314], [2.378, 1.181, 12.54], [4.208, 8.184, 6.319], [9.647, 2.476, 6.109], [7.528, 4.455, 11.997], [2.441, 1.609, 14.113], [3.87, 9.38, 10.67], [8.371, 4.38, 9.385], [3.072, 6.487, 8.507], [7.533, 4.379, 8.01], [8.972, 4.318, 12.734], [8.498, 3.562, 5.695], [2.8, 2.696, 7.633], [2.274, 1.492, 9.927], [0.317, 2.33, 11.313], [5.071, 7.396, 11.987], [9.347, 2.106, 7.672], [7.524, 4.675, 6.424], [9.38, 1.756, 10.9], [7.769, 8.031, 7.753], [2.635, 3.617, 11.554], [6.704, 9.218, 7.782], [0.008, 6.52, 8.887], [6.626, 5.413, 12.952], [3.265, 4.152, 5.549], [8.193, 6.123, 6.039], [9.105, 8.671, 5.513], [1.902, 2.165, 11.323], [4.625, 2.684, 12.929], [9.329, 0.541, 9.814], [5.878, 1.853, 12.358], [9.963, 10.041, 5.825], [0.976, 9.902, 5.306], [5.645, 8.907, 6.597], [2.952, 1.328, 8.498], [5.591, 0.797, 11.154], [2.462, 3.257, 14.137], [5.3, 6.296, 13.124], [3.666, 7.863, 11.237], [8.083, 0.444, 13.58], [3.458, 3.801, 12.952], [7.548, 5.168, 10.545], [2.338, 2.895, 6.076], [6.598, 1.098, 13.597], [3.549, 6.791, 10.023], [8.645, 2.946, 10.089], [3.351, 7.867, 7.672], [0.69, 3.065, 5.944], [9.98, 10.101, 7.447], [4.397, 5.188, 6.187], [4.992, 10.317, 9.983], [6.023, 9.272, 9.28], [4.02, 5.286, 13.255], [5.934, 4.643, 5.984], [2.359, 10.478, 5.921], [3.961, 5.355, 7.755], [3.424, 9.337, 5.499], [2.252, 0.192, 7.553], [2.692, 1.472, 5.326], [4.458, 0.77, 8.761], [8.807, 7.499, 6.646], [10.143, 7.243, 7.509], [4.354, 6.725, 5.572], [7.994, 9.333, 13.476], [9.753, 5.122, 9.102], [6.815, 3.031, 11.824], [9.003, 0.622, 8.229], [7.481, 0.161, 7.799], [1.067, 0.939, 14.699], [3.817, 4.956, 24.265], [4.967, 3.205, 24.69], [8.044, 8.538, 20.517], [5.274, 3.276, 19.305], [0.074, 6.67, 19.497], [0.235, 9.995, 19.081], [10.217, 3.215, 24.694], [3.9, 10.193, 20.668], [3.946, 6.724, 20.85], [1.396, 3.226, 21.022], [2.525, 3.213, 24.641], [9.19, 3.195, 20.858], [5.288, 4.957, 22.876], [6.627, 3.22, 21.001], [1.427, 8.284, 19.062], [5.286, 8.458, 22.874], [10.214, 10.214, 24.689], [5.316, 10.178, 19.237], [7.772, 10.212, 24.64], [7.814, 8.462, 22.682], [5.288, 1.46, 22.871], [9.392, 5.038, 19.023], [2.522, 10.21, 24.637], [9.15, 10.404, 20.319], [9.509, 0.21, 17.263], [2.566, 1.465, 22.682], [7.013, 2.15, 16.318], [2.564, 8.464, 22.677], [1.377, 10.124, 20.924], [4.964, 10.209, 24.687], [4.962, 6.707, 24.689], [9.161, 6.74, 20.912], [5.404, 6.654, 19.367], [1.152, 10.215, 23.164], [2.61, 1.458, 20.539], [7.815, 4.961, 22.684], [10.213, 6.711, 24.69], [1.363, 4.971, 19.106], [7.77, 6.715, 24.64], [8.408, 6.658, 15.89], [6.406, 3.209, 23.164], [7.89, 1.524, 20.52], [1.156, 3.215, 23.166], [0.991, 1.469, 19.193], [6.67, 6.703, 20.997], [7.817, 1.464, 22.683], [8.872, 2.275, 18.553], [7.774, 3.212, 24.641], [2.806, 4.968, 20.558], [3.815, 8.458, 24.262], [9.065, 8.462, 24.268], [8.007, 4.968, 20.566], [6.402, 6.708, 23.165], [9.068, 4.961, 24.268], [2.521, 6.714, 24.633], [3.82, 1.458, 24.265], [1.405, 6.696, 21.057], [0.076, 3.341, 19.418], [6.403, 10.21, 23.164], [0.036, 8.464, 22.878], [3.892, 3.197, 20.797], [1.289, 9.92, 17.05], [4.142, 5.018, 19.014], [6.62, 4.915, 19.111], [9.069, 1.464, 24.269], [2.8, 8.415, 20.56], [0.038, 1.467, 22.878], [2.566, 4.959, 22.68], [1.151, 6.713, 23.161], [9.439, 8.318, 18.95], [6.7, 10.246, 21.037], [0.036, 4.963, 22.876], [8.497, 8.542, 11.75], [5.856, 6.75, 17.241], [3.874, 1.604, 16.854], [2.242, 2.071, 16.951], [6.782, 7.452, 15.936], [3.69, 1.062, 14.987], [6.576, 8.523, 19.159], [4.841, 3.052, 17.135], [4.085, 8.308, 18.858], [8.93, 5.281, 14.493], [4.631, 10.446, 17.271], [9.526, 3.295, 16.075], [3.872, 1.572, 18.942], [6.996, 9.086, 16.261], [9.006, 7.804, 10.019], [10.423, 8.773, 14.984], [5.62, 7.135, 14.494], [8.922, 0.777, 14.971], [10.473, 7.52, 10.19], [6.424, 1.434, 19.112], [3.27, 8.182, 16.835], [8.631, 1.968, 16.726], [0.134, 10.262, 15.759], [2.721, 7.963, 14.339]]}, "structure_after_r2SCAN": {"cell_angstrom": [10.5, 10.5, 30.0], "elements": "O O O O O Si Si Si Si O Si Si O O O O O O O O Si Si O O Si Si O O O O Si O O Si Si O O Si O O Si Si Si Si O Si O O O O O O Si Si O O O Si O O O O O Si O O O O O Si O O Hf O Hf Hf Hf Hf O O O O O O O O O O O Hf O O O O O O O O O O O O O O Hf Hf Hf O O O O O Hf Hf Hf O O O O O Hf Hf Hf Hf Hf Hf O Hf O Hf Hf O O O O O Hf Hf O O Hf O O O Hg O Mo O Mo O O O O Hg O O O O O O O O O O Hg Mo Mo Hg", "tags": "011010011110010011100101011000111100001111111011100001110000000000111001221111211121211221222121121212211212212121211212122122221122111121222112111111111111111111111111", "positions_angstrom": [[1.5, 6.109, 8.641], [8.599, 1.188, 12.26], [2.191, 7.885, 12.167], [9.453, 1.032, 5.314], [2.125, 1.13, 12.521], [4.208, 8.184, 6.319], [9.647, 2.476, 6.109], [7.223, 4.479, 11.973], [2.017, 1.58, 14.089], [3.748, 9.36, 10.57], [8.312, 4.429, 9.419], [3.072, 6.487, 8.507], [7.533, 4.379, 8.01], [8.548, 4.242, 12.879], [8.498, 3.562, 5.695], [2.8, 2.696, 7.633], [2.206, 1.442, 9.9], [0.171, 2.334, 11.249], [4.79, 7.476, 12.113], [9.347, 2.106, 7.672], [7.524, 4.675, 6.424], [9.221, 1.778, 10.896], [7.769, 8.031, 7.753], [2.452, 3.569, 11.483], [6.704, 9.218, 7.782], [0.005, 6.524, 8.897], [6.274, 5.442, 12.87], [3.265, 4.152, 5.549], [8.193, 6.123, 6.039], [9.105, 8.671, 5.513], [1.744, 2.111, 11.268], [4.348, 2.678, 12.976], [9.231, 0.548, 9.826], [5.603, 1.918, 12.313], [9.963, 10.041, 5.825], [0.976, 9.902, 5.306], [5.645, 8.907, 6.597], [2.952, 1.328, 8.498], [5.408, 0.762, 11.188], [2.073, 3.23, 14.049], [4.946, 6.276, 13.148], [3.474, 7.892, 11.213], [7.802, 0.524, 13.524], [3.154, 3.766, 12.935], [7.473, 5.231, 10.558], [2.338, 2.895, 6.076], [6.371, 1.26, 13.565], [3.52, 6.77, 10.033], [8.488, 2.971, 10.1], [3.351, 7.867, 7.672], [0.69, 3.065, 5.944], [9.98, 10.101, 7.447], [4.397, 5.188, 6.187], [4.925, 10.281, 9.973], [6.009, 9.272, 9.285], [3.665, 5.272, 13.215], [5.934, 4.643, 5.984], [2.359, 10.478, 5.921], [3.961, 5.355, 7.755], [3.424, 9.337, 5.499], [2.252, 0.192, 7.553], [2.692, 1.472, 5.326], [4.458, 0.77, 8.761], [8.807, 7.499, 6.646], [10.143, 7.243, 7.509], [4.354, 6.725, 5.572], [7.666, 9.432, 13.334], [9.715, 5.148, 9.157], [6.427, 3.12, 11.64], [9.003, 0.622, 8.229], [7.481, 0.161, 7.799], [0.642, 0.871, 14.61], [2.775, 4.942, 24.378], [3.925, 3.191, 24.803], [7.025, 8.513, 20.639], [4.284, 3.263, 19.451], [-0.96, 6.652, 19.596], [-0.779, 9.984, 19.199], [9.175, 3.201, 24.807], [2.87, 10.172, 20.779], [2.916, 6.723, 20.954], [0.362, 3.214, 21.132], [1.483, 3.199, 24.754], [8.164, 3.161, 20.953], [4.245, 4.943, 22.989], [5.607, 3.204, 21.126], [0.387, 8.284, 19.156], [4.244, 8.444, 22.987], [9.171, 10.2, 24.802], [4.327, 10.168, 19.392], [6.73, 10.198, 24.753], [6.772, 8.448, 22.795], [4.246, 1.446, 22.984], [8.37, 4.999, 19.151], [1.48, 10.196, 24.75], [8.146, 10.378, 20.441], [8.875, 0.148, 17.277], [1.524, 1.451, 22.795], [6.263, 1.81, 16.37], [1.522, 8.45, 22.79], [0.353, 10.122, 21.028], [3.922, 10.195, 24.8], [3.92, 6.693, 24.802], [8.141, 6.722, 21.019], [4.383, 6.641, 19.485], [0.11, 10.201, 23.277], [1.618, 1.445, 20.631], [6.773, 4.947, 22.798], [9.171, 6.697, 24.803], [0.346, 4.946, 19.211], [6.728, 6.701, 24.753], [7.691, 6.322, 16.214], [5.364, 3.195, 23.277], [6.888, 1.494, 20.66], [0.114, 3.201, 23.279], [0.043, 1.47, 19.262], [5.644, 6.696, 21.111], [6.775, 1.45, 22.796], [7.931, 2.12, 18.66], [6.732, 3.198, 24.754], [1.778, 4.956, 20.667], [2.773, 8.444, 24.376], [8.023, 8.448, 24.381], [6.991, 4.949, 20.69], [5.36, 6.694, 23.278], [8.026, 4.947, 24.382], [1.479, 6.7, 24.746], [2.778, 1.444, 24.378], [0.372, 6.685, 21.154], [-0.926, 3.315, 19.534], [5.361, 10.196, 23.277], [-1.006, 8.45, 22.991], [2.855, 3.173, 20.907], [0.696, 9.956, 17.126], [3.131, 4.996, 19.138], [5.611, 4.902, 19.244], [8.027, 1.45, 24.382], [1.761, 8.401, 20.654], [-1.004, 1.453, 22.991], [1.524, 4.945, 22.793], [0.108, 6.699, 23.274], [8.405, 8.31, 19.066], [5.678, 10.224, 21.152], [-1.006, 4.949, 22.989], [8.356, 8.587, 11.692], [4.99, 6.727, 17.382], [3.13, 1.59, 16.941], [1.493, 2.064, 16.891], [6.136, 7.249, 16.168], [3.202, 1.09, 15.075], [5.572, 8.508, 19.28], [4.088, 3.03, 17.289], [3.071, 8.295, 18.943], [8.312, 5.086, 14.696], [3.815, 10.414, 17.382], [8.696, 3.245, 16.289], [2.915, 1.539, 19.031], [6.454, 8.887, 16.367], [9.015, 7.822, 10.014], [9.959, 8.817, 15.013], [5.189, 6.955, 14.605], [8.5, 0.814, 14.99], [10.464, 7.543, 10.189], [5.448, 1.423, 19.256], [2.58, 8.239, 16.794], [7.874, 1.817, 16.84], [-0.354, 10.312, 15.776], [2.279, 8.023, 14.235]]}, "run_times": ["melt and quench of 2 cells with the learned potential PET-MAD, 64 runs (168 atoms): 3,523 to 6,731 s each on 4 vCPUs (AMD EPYC, Intel Xeon).", "r²SCAN relaxation, 121 runs (168 atoms): 166 to 1,417 s each on 16 vCPUs (AMD EPYC, Intel Xeon).", "HSE06 single point, 3 runs (168 atoms): 482 to 1,076 s each on 16 vCPUs (AMD EPYC, Intel Xeon)."]}